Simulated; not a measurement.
{"formula": "NbVO4", "space_group": "P2_1/c", "property": "altermagnetism and spin splitting", "method": {"name": "r²SCAN+U (U = 1 eV on V)", "program": "dft", "known_error": "Its classing of a given order agreed with a second analysis for all 137 antiferromagnets in our tests, so it is as sure as the calculated order and structure."}, "notes": ["In the calculated order, spins are opposed in all of the V–V pairs at 2.87 Å and in none at 2.91 Å. The real crystal's pattern can be another.", "The remaining notes are on the crystal's structure and ground state.", "In our tests on oxides, the gap in r²SCAN with a U missed measured ones by 0.5 eV on average, and was about as often too wide as too narrow.", "r²SCAN+U can choose the wrong magnetic order, or give one to a crystal that really has none.", "With a U, an order of the d orbitals can distort a crystal far more than it really does."], "caution": "The crystal's structure or ground state is in some doubt; see the notes after the results.", "values": {"is_altermagnet": false, "largest_spin_moment_within_a_sphere_μB": 1.46, "best_other_order_less_best_altermagnet_meV_per_magnetic_atom": -8.0}, "structure": {"cell": {"a": 4.9, "b": 4.533, "c": 11.703, "beta": 90.09}, "sites": [["Nb", "4e", 0.2459, 0.0044, 0.3275], ["V", "4e", 0.2524, 0.0005, 0.0654], ["O", "4e", 0.0723, 0.7428, 0.691], ["O", "4e", 0.0869, 0.735, 0.4375], ["O", "4e", 0.4183, 0.2476, 0.4377], ["O", "4e", 0.4249, 0.2166, 0.192]], "relaxed_in": "r²SCAN+U (U = 1 eV on V)", "starting_structure": "a calculated one from the Materials Project"}, "ground_state": {"method": "r²SCAN+U", "program": "dft", "energy_above_hull_meV_per_atom": 19, "magnetic_order": "antiferromagnetic"}, "notes_on_the_results": {"notes": ["It isn't an altermagnet, since a translation takes one spin's atoms to the other's, which makes the two spins' bands the same at every k-point. Of the orders that were searched, the best altermagnet lies 8 meV per V higher. That compares the best order of each sort on the structure and k-points of the search's rougher runs, and so leaves out what each gains by relaxing.", "The remaining notes are on the crystal's structure and ground state.", "The crystal's relaxation began in space group Pbcn with 24 atoms in the primitive cell, and didn't keep that symmetry.", "The crystal lies 19 meV per atom above another structure of this formula, one from OQMD in space group C2/m.", "Against the structure on which the magnetic orders were first compared, the lowest one's relaxation shifts atoms by up to 0.06 Å."]}}